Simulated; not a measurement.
{"formula": "NaCa2TiCl8", "space_group": "P2/m", "property": "band gap", "method": {"name": "HSE06, without phonons or spin–orbit coupling", "program": "dft", "known_error": "In our tests on 44 magnetic insulators of 3d metals, HSE06 missed the measured gap, mostly an edge of absorption, by 0.7 eV on average, and was usually too wide."}, "notes": ["Whether the gap is direct is judged in the zone of the magnetic cell, which is twice as large as the crystal's primitive cell and folds its bands.", "Excitations within a partly filled d shell can absorb light far below this gap.", "The remaining notes are on the crystal's structure and ground state.", "r²SCAN+U+rVV10 can choose the wrong magnetic order, or give one to a crystal that really has none.", "A U can give moments to a compound with one d electron that really has none, as it does the metal SrVO₃, and VO₂, whose ions really pair."], "caution": "The crystal's structure or ground state is in some doubt; see the notes after the results.", "values": {"band_gap_eV": 2.88, "gap_type": "indirect, but nearly direct", "least_direct_gap_eV": 2.89, "sizes_of_the_largest_moments_within_atomic_spheres_μB": {"Ti": 0.83}}, "structure": {"cell": {"a": 5.988, "b": 8.06, "c": 6.318, "beta": 90.37}, "sites": [["Na", "1a", 0, 0, 0], ["Ca", "2l", 0.5, 0.2489, 0.5], ["Ti", "1b", 0, 0.5, 0], ["Cl", "2m", 0.2621, 0, 0.3387], ["Cl", "2n", 0.243, 0.5, 0.3233], ["Cl", "4o", 0.2298, 0.2837, 0.8479]], "relaxed_in": "r²SCAN+U+rVV10 (U = 1.4 eV on Ti)", "starting_structure": "a calculated one from the Alexandria database"}, "ground_state": {"method": "r²SCAN+U+rVV10", "program": "dft", "energy_above_hull_meV_per_atom": 31, "band_gap_eV": 1.86, "magnetic_order": "antiferromagnetic", "kind_of_order_is_decided_in_this_method": false}, "notes_on_the_results": {"notes": ["The remaining notes are on the crystal's structure and ground state.", "The magnetic order is undecided, since the lowest states are too close to rank with confidence.", "The gap depends on the order: in r²SCAN+U+rVV10 and on the same k-points, another state, with a net moment of 1.0 μB per formula unit, has a gap that is 0.18 eV narrower."]}, "run_times": {"this_property": ["HSE06 single point with band energies (24 atoms, 16 k-points, bands at 2 k-points, spin-polarised): 77 s on 32 vCPUs (Intel Xeon)."]}}